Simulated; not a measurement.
{"formula": "In3AlSb4", "space_group": "I-42m", "property": "quasiparticle band gap", "method": {"name": "G₀W₀ from r²SCAN, without phonons or spin–orbit coupling, but for the values that name the coupling", "program": "dft", "known_error": "In our tests on 16 semiconductors with heavy atoms, none an oxide, G₀W₀ from r²SCAN missed the measured band gap by 0.2 eV on average without spin–orbit coupling, and by 0.13 with it."}, "notes": ["For the gap with spin–orbit coupling, each band edge is moved as the coupling moves it in r²SCAN.", "The DFT code gives the quasiparticle levels, and our own scripts extrapolate them in plane waves and k-points and interpolate them onto a denser mesh of k-points."], "structure": {"cell": {"a": 6.425, "c": 12.845}, "sites": [["In", "2a", 0, 0, 0], ["In", "4d", 0, 0.5, 0.25], ["Al", "2b", 0, 0, 0.5], ["Sb", "8i", 0.2395, 0.2395, 0.3792]], "relaxed_in": "r²SCAN+rVV10", "starting_structure": "a guess, made by putting other elements into another crystal's structure, and relaxing or resizing it with learned potentials"}, "values": {"band_gap_eV": 0.82, "gap_type": "direct", "valence_top_at": "Γ", "conduction_bottom_at": "Γ", "least_direct_gap_eV": 0.82, "numerical_error_eV": 0.06, "quasiparticle_weight_at_valence_top": 0.75, "quasiparticle_weight_at_conduction_bottom": 0.77, "gap_between_the_same_states_in_r²SCAN_eV": 0.6, "gap_between_the_same_states_with_bare_exchange_eV": 5.0, "band_gap_with_spin_orbit_eV": 0.6, "least_direct_gap_with_spin_orbit_eV": 0.6}, "ground_state": {"method": "r²SCAN+rVV10", "program": "dft", "energy_above_hull_meV_per_atom": 1, "band_gap_eV": 0.59, "band_gap_with_spin_orbit_eV": 0.37, "magnetic_order": "none"}, "notes_on_the_results": {"notes": ["G₀W₀ starts from r²SCAN without rVV10, whose gap on this structure is 0.60 eV.", "On 75 k-points, with the screening and the empty bands cut off at 100 eV, G₀W₀'s gap is an unconverged 0.91 eV. Extrapolating the mesh, from 32 and 75 points, changes that by +0.04 eV. Extrapolating the basis, by runs with harder PAW files and cutoffs of up to 260 eV on a coarser mesh, and by a remainder that is fitted to higher cutoffs in small cells, changes it by −0.13 eV. The numerical error is about ±0.06 eV, mostly from the basis."]}, "run_times": {"this_property": ["G₀W₀@r²SCAN quasiparticle energies with their ground state, 4 runs (8 atoms): from 16 s (4 k-points, 653 bands, 100 eV screening cutoff) to 58 s (32 k-points, 653 bands, 100 eV screening cutoff) on 4 vCPUs (AMD EPYC), summing to 2.6 min.", "G₀W₀@r²SCAN quasiparticle energies with their ground state, 2 runs (8 atoms): 52 s (75 k-points, 653 bands, 100 eV screening cutoff) and 65 s (4 k-points, 2,603 bands, 260 eV screening cutoff) on 16 vCPUs (AMD EPYC).", "r²SCAN+rVV10 single point with band energies (8 atoms, 5×5×5 k-mesh, bands at 15 k-points): 13 s on 4 vCPUs (AMD EPYC).", "r²SCAN single point, 2 runs (8 atoms): 7 s (32 k-points) and 11 s (147 k-points) on 4 vCPUs (AMD EPYC).", "r²SCAN single point with band energies, 2 runs (8 atoms, 5×5×5 k-mesh): 11 s (bands at 3 k-points) and 20 s (bands at 61 k-points) on 4 vCPUs (AMD EPYC).", "r²SCAN+SOC single point with band energies (8 atoms, 75 k-points, with a search for the band edges over many further k-points): 16 s on 16 vCPUs (AMD EPYC).", "Together these used 50 vCPU-minutes."]}}